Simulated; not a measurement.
{"fragment": "MoO2Cl2", "formula": "MoO2Cl2", "covered_by": "O*, 22 in the cell, or 16.3 a nm²", "face": "Mo₃Si(110)", "about": "Part of a network of reactions for the thermal atomic layer deposition of Mo3Si on itself. The slab was cut from the crystal at rev-vdW-DF2's lattice (a = 4.891 Å), and is 6.7 Å thick, with its lowest 44% of atoms held and Si outermost. In rev-vdW-DF2 it had the lowest surface energy of 15 endings of 5 low-index faces that aren't polar, each in its smallest cell, at chemical potentials midway between those of the film's equilibria with its two neighbouring solids. In rev-vdW-DF2's tests of this slab with Cl, CO and an adatom, a finer k-mesh than the energies' moved an energy of adsorption by up to 0.008 eV (0.5%), a wider cell (where the site was the same) by 0.005 eV (0.3%), and more held layers by 0.05 eV (3.1%), where the percentages are of those energies' mean size.", "method": "Plane-wave PAW DFT in our DFT code. rev-vdW-DF2 made the structures and vibrations, from starts that learned potentials proposed, and r²SCAN+rVV10, optB88-vdW and RPBE are single points on those structures. optB88-vdW is close kin to rev-vdW-DF2, so their agreement shows little. RPBE has no dispersion, so it binds large fragments too weakly, to the slab and to each other. A star marks what is adsorbed. Energies are electronic, with no zero-point energy unless they say so. PET-MAD ran with D3 dispersion. The slab is Mo48Si24, with its lowest 32 atoms held, in a cell of 1.35 nm² by 25 Å, with a dipole correction. Its k-mesh is 2×2 shifted for structures and 3×3 shifted for energies, which are extrapolated from a Gaussian smearing of 0.2 eV. Each energy had a search for lower electronic states. rev-vdW-DF2's also tested for a magnet, and the other methods have spin only where it found one. In a bond or a structure the slab's atoms are marked (s) and the layer's (l), and z is from the slab's highest atom under the layer alone. Atoms count as bonded within 1.22 times the sum of their covalent radii plus 0.1 Å, and hollows of different stacking aren't told apart. Wavenumbers are with the slab held still, so by the reduced mass the stretch of a bond to one of its atoms is too low, by up to about half where that atom is much the lighter. The layer is held still too, so the stretch of a heavy atom's bond to one of its light atoms can be several times too low. The layer's copies are spectators, and whatever the equation names is added to them. Every structure has that same count, which stay whole on the slab but are arranged anew, and its energy is taken against the layer alone, as its own search arranged it, which needn't be the lowest way. What is added can squeeze the spectators into the rest of a small cell, which can cost more than on a wide face at this coverage. Only a metal atom that is added, bare or in a complex, may bond to spectators, and not if one of its ligands is their like. Any other bond to one counts as another species, and so as another step. Whether such a layer would form, or last at a process's temperature, isn't tested here.", "the_layer_alone_in_rev-vdW-DF2": {"copies_by_their_bonds": {"O to 2 Mo and 1 Si": 15, "O to 1 Mo and 1 Si": 4, "O to 2 Si": 2, "O to 3 Mo and 1 Si": 1}, "copies_under_a_slab_atom": 1, "it_rebuilds_the_face": "It moves atoms of the slab by up to about 1.4 Å."}, "known_errors": ["Against 9 binding energies of H, O and small molecules on Ru, Rh and Ir, derived from measurements, the mean absolute error was 0.33 eV (29% of the mean size) in rev-vdW-DF2, 0.49 (43%) in r²SCAN+rVV10, 0.33 (29%) in optB88-vdW and 0.29 (25%) in RPBE. In rev-vdW-DF2, all of them were too strong. RPBE's error is mostly that of NH₃ and two alkanes, which it binds too weakly or not at all. In rev-vdW-DF2, 7 differences between them of over 0.2 eV (0.61 on average) were 25% off, and 100% had the right sign. So rev-vdW-DF2 missed our pass mark (0.2 eV and 25%, with differences under 50% off and 85% right in sign). Trends between faces are barely tested. No measured case had a halogen, a precursor or a large ligand, or was on Mo or a compound.", "In all 26 whole reactions that were checked against tabulated enthalpies (of metal halides, carbonyls and RuO₄), all four methods put the way from the gaseous precursor to the film too far uphill, by a mean 1.6 to 1.9 eV a molecule (47% to 57% of the mean size). Their spread doesn't show this error, and how it's shared among the steps is unknown.", "That check is of clean faces. Among spectators only two values were checked, water's binding among O on Ru and CO's barrier to burning among O on Rh (with 0.44 of a layer, against the measured 0.5), and the mean absolute error was 0.18 eV (20% of the mean size) in rev-vdW-DF2, 0.33 (37%) in r²SCAN+rVV10, 0.18 (21%) in optB88-vdW and 0.27 (30%) in RPBE. These are too few for a pass.", "A lower arrangement may exist. A fragment that is no step's reactant has seldom had such a start.", "Of 161 random states and tops on covered faces, a search twice as long from another seed found one lower by over 0.1 eV for 29 (18%), by 1.12 eV at most, and only a higher one for 25. It found one for 1 of the 2 that had none.", "In 14 random cases with no spin in the narrower cells, VASP's r²SCAN+rVV10 gave the saddles' heights over their two ends within 0.008 eV of this program's on average (1.0% of their mean size), and 0.04 eV at worst."], "search": "The learned potential PET-MAD relaxed 112 starts, and then 240 changes to the lowest. The starts brought the free molecule down onto the layer or into a hole in it, or took its poses from the clean face, so a lower form may lie behind a barrier. Some were set aside, as it bonded to a spectator (49 starts); two spectators came within bonding distance (22 starts); one of the slab's atoms left its site (12 starts). Another learned potential relaxed the lowest again. DFT relaxed 7 of the proposed structures.", "reaction": "MoO2Cl2(g) → MoO2Cl2*", "its_energy_eV": {"covered": {"rev-vdW-DF2": -2.84, "r²SCAN+rVV10": -3.55, "optB88-vdW": -3.36, "RPBE": -1.6, "range": "1.95 eV, 69% of their mean size (0.71 eV without RPBE)", "signs": "agree"}, "clean": {"rev-vdW-DF2": -2.97, "r²SCAN+rVV10": -3.19, "optB88-vdW": -2.95, "RPBE": -0.97}}, "rise_from_the_clean_face_eV": {"rev-vdW-DF2": 0.13, "r²SCAN+rVV10": -0.36, "optB88-vdW": -0.4, "RPBE": -0.63, "range": "0.76 eV, 200% of their mean size (0.53 eV without RPBE)", "signs": "differ"}, "in_rev-vdW-DF2": {"bonded": "O to 1 Si (×2)", "bonded_on_the_clean_face": "Mo to 3 Mo and 3 Si; Cl to 1 Mo (×2); O to 1 Mo and 1 Si (×2)", "bonds_to_the_slab_Å": {"O4–Si(s)": [1.67], "O5–Si(s)": [1.63]}, "own_bonds_Å": {"Mo1–Cl2": 2.23, "Mo1–Cl3": 2.23, "Mo1–O4": 1.85, "Mo1–O5": 1.89}, "bader_charge_e": -1.26, "bader_charges_e": {"Mo1": 2.06, "Cl2": -0.38, "Cl3": -0.38, "O4": -1.25, "O5": -1.31}, "work_function_eV": {"the_layer_alone": 6.2, "with_it": 5.72}, "moment_of_the_cell_μB": 1.58, "to_the_nearest_spectators_Å": ["O4–O(l) 2.71", "O5–O(l) 2.74", "O4–O(l) 2.74"], "structure_Å": "Mo1 0.00 0.00 2.37; Cl2 0.02 -0.93 4.40; Cl3 -0.54 2.14 2.71; O4 1.77 -0.05 1.84; O5 -1.52 -0.80 1.58; Si(s) 2.55 0.19 0.38; Si(s) -1.88 -1.38 0.10; O(l) 3.65 -0.97 0.12; O(l) -3.13 -2.46 0.13; O(l) 3.31 1.60 0.30"}, "notes": ["MoO2Cl2* is bound differently on the clean face (Mo to 3 Mo and 3 Si; Cl to 1 Mo (×2); O to 1 Mo and 1 Si (×2)), so the two faces' values are of unlike states."], "doubts": ["Some of these results are doubtful; see the notes after them."], "notes_on_the_results": {"doubts": ["MoO2Cl2*, with the layer, moves an atom of the slab by about 1.41 Å, so it doesn't simply lie on the face as that was cut.", "In rev-vdW-DF2 1 of 7 starts of MoO2Cl2* didn't stay as they were. The lowest of those bonded to a spectator, or changed or pushed off one, 1.57 eV above the given state.", "On PET-MAD 18 of 112 starts of MoO2Cl2* broke up, so it may split where it reaches the slab, as most of those starts put it in a ready hole in the layer. Its state is only the lowest that stayed whole.", "On PET-MAD 12 of 112 starts of MoO2Cl2* on the clean face broke up, so it may split as it lands. Its state is only the lowest that stayed whole."]}, "run_times": ["a search for a fragment's layers with the learned potential PET-MAD (104 atoms): 3,660 s on 16 vCPUs (AMD EPYC).", "anneals by molecular dynamics, and relaxations with a learned potential, and not DFT (94 atoms): 89 s on one shared H100.", "relaxations with a learned potential, and not DFT, 2 runs (94 to 99 atoms): 2 s each on one shared H100.", "rev-vdW-DF2 relaxation of a slab in our DFT code, 12 runs (94 to 99 atoms): 78 to 1,242 s each on 16 vCPUs (AMD EPYC, Intel Xeon).", "rev-vdW-DF2 single point on a slab in our DFT code, with a search for lower electronic states, 4 runs (94 to 99 atoms): 28 to 411 s each on 16 vCPUs (AMD EPYC).", "a search for a fragment's poses with the learned potential PET-MAD (77 atoms): 791 s on 16 vCPUs (AMD EPYC).", "a search for a fragment's poses among spectators with the learned potential PET-MAD (99 atoms): 2,045 s on 16 vCPUs (Intel Xeon).", "r²SCAN+rVV10 single point on a slab in our DFT code, with a search for lower electronic states, 2 runs (94 to 99 atoms): 162 to 415 s each on 16 vCPUs (AMD EPYC).", "optB88-vdW single point on a slab in our DFT code, with a search for lower electronic states, 2 runs (94 to 99 atoms): 94 to 538 s each on 16 vCPUs (Intel Xeon).", "RPBE single point on a slab in our DFT code, with a search for lower electronic states, 2 runs (94 to 99 atoms): 142 to 236 s each on 16 vCPUs (Intel Xeon).", "rev-vdW-DF2 force constants of an adsorbate by finite differences in our DFT code (99 atoms): 1,333 s on 16 vCPUs (Intel Xeon)."]}